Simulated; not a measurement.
{"formula": "Hf5ZrZn4", "space_group": "P4/mmm", "property": "optical response and colour of a metal", "method": {"name": "r²SCAN", "program": "dft", "known_error": "In our tests on 21 metals, its reflectance near 633 nm missed the measured one by 4 percentage points in the median, but by 19 to 28 in copper, TiN and AuAl₂, and in an earlier test by 38 in VN."}, "notes": ["The spectrum is that of independent particles, without local fields or spin–orbit coupling. The free electrons' damping isn't calculated, but taken as 0.1 eV. The transitions between bands are smeared by 0.1 eV, and their lifetimes, which would smooth peaks and dips, are left out.", "A reflectance is a flat surface's at normal incidence, and the colour is that of its mirror reflection in daylight. They and ε are means over polarisations. The film is free-standing and has that mean ε, and the sunlight is AM1.5G. The sphere is far smaller than the wavelength, and a value for a range is a mean over photon energy.", "The lowest plasmon is taken as the first energy at which ε₁ rises through zero with an ε₂ under 2, or under 5 if that zero is sharp. The strongest peak of energy loss can lie far higher. Over 8 eV ε₁ often grazes zero, so the plasmon can be many eV wide, and another zero could have counted. Its energy hasn't been tested against measurement."], "structure": {"cell": {"a": 3.26, "c": 17.644}, "sites": [["Hf", "1a", 0, 0, 0], ["Hf", "2g", 0, 0, 0.1879], ["Hf", "2g", 0, 0, 0.379], ["Zr", "1d", 0.5, 0.5, 0.5], ["Zn", "2h", 0.5, 0.5, 0.0937], ["Zn", "2h", 0.5, 0.5, 0.2821]], "relaxed_in": "r²SCAN", "starting_structure": "a calculated one from the Alexandria database"}, "values": {"unscreened_plasma_energy_of_free_electrons_eV": 2.74, "least_unscreened_plasma_energy_over_polarisations_eV": 1.17, "polarisation_of_plasmon_and_onset": "across c", "lowest_plasmon_eV": 16.22, "interband_onset_eV": null, "reflectance_percent": {"450 nm": 55, "550 nm": 55, "633 nm": 55, "650 nm": 55}, "permittivity_at_633_nm": {"ε1": 3.4, "ε2": 25}, "interband_ε2": {"0.5 eV": 42, "0.75 eV": 42, "1 eV": 40, "1.25 eV": 26, "1.5 eV": 25, "2 eV": 25, "3 eV": 15, "5 eV": 7.2}, "colour_CIELAB": {"L*": 79, "a*": 0, "b*": 0, "C*": 0}, "sunlight_absorbed_by_an_opaque_piece_percent": 43, "daylight_through_a_10_nm_film_percent": 19, "width_of_hyperbolic_range_eV": 0.0, "absorption_of_a_small_sphere_in_water_um2_per_um3": {"400 to 700 nm": 13, "700 to 1350 nm": 4.6}, "mean_interband_ε2_from_800_to_2500_nm": 35}, "ground_state": {"method": "r²SCAN", "program": "dft", "energy_above_hull_meV_per_atom": 56, "magnetic_order": "none"}, "notes_on_the_results": {"notes": ["The free electrons' plasma energy is 2.74 eV (3.3 across c and 1.2 along c). The plasmon is given for light polarised across c, where the crystal conducts best. That polarisation's ε₁ first rises through zero at 0.61 eV, but with an ε₂ of 30 that is too damped to count as a plasmon. The lowest zero that is sharp, or has little loss, is the plasmon at 16.22 eV.", "For light polarised across c, the ε₂ of the transitions between bands is already over 1 at 0.3 eV, the lowest energy that is looked at, so no onset is given. A clear window, in which it stays under 1 just above the plasmon, is looked for only where the plasmon lies under 5 eV.", "The absorption of a small sphere of it in water has no strong, clear peak between 0.5 and 5 eV, but rises to 72 μm² per μm³ by 5 eV. The sphere's plasmon needs ε₁ near −3.5 and a small ε₂.", "From 6.75 eV to 7.58 eV, ε₁ is negative for one polarisation and positive for another, and that is the widest of several such stretches. But to count as hyperbolic it has to be larger in size than ε₂ in both, and no such range is 0.05 eV wide. Within that stretch it comes nearest at 7.47 eV, where ε is 0.56 + 4.9i across c and −0.48 + 4.3i along c."]}, "run_times": {"this_property": ["r²SCAN single point with independent-particle optics (10 atoms, 507 k-points, 182 bands, k·p interpolation between the k-points): 6.0 min on 4 vCPUs (Intel Xeon)."]}}